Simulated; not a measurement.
{"formula": "KCuP2O6", "space_group": "C2/c", "property": "band gap", "method": {"name": "HSE06, without phonons or spin–orbit coupling, but for the values that name the coupling", "program": "dft", "known_error": "In our tests on crystals other than halides to which it gave 4 to 6 eV, HSE06 missed 14 measured band gaps by 0.4 eV on average, nearly always too narrow, and 28 edges of absorption by as much, either way."}, "notes": ["Coordinates of k are in the reciprocal axes of the conventional cell.", "The remaining notes are on the crystal's structure and ground state.", "r²SCAN binds monovalent Cu in oxides too weakly against divalent Cu and the metal, by about 0.1 eV for each Cu atom in our test against measurement. So it makes Cu₂O unstable against CuO and Cu, though the real one is stable."], "structure": {"cell": {"a": 10.545, "b": 11.883, "c": 4.656, "beta": 99.09}, "sites": [["K", "4e", 0, 0.1222, 0.25], ["Cu", "4e", 0, 0.6755, 0.25], ["P", "8f", 0.2106, 0.4253, 0.1751], ["O", "8f", 0.1248, 0.3271, 0.0761], ["O", "8f", 0.1486, 0.0882, 0.7876], ["O", "8f", 0.1647, 0.4673, 0.4703]], "relaxed_in": "r²SCAN", "starting_structure": "a calculated one from the Alexandria database"}, "values": {"band_gap_eV": 4.63, "gap_type": "direct", "valence_top_at": "Γ", "conduction_bottom_at": "Γ", "least_direct_gap_eV": 4.63, "band_gap_with_spin_orbit_eV": 4.59}, "ground_state": {"method": "r²SCAN", "program": "dft", "energy_above_hull_meV_per_atom": 62, "band_gap_eV": 3.2, "magnetic_order": "none"}, "notes_on_the_results": {"notes": ["The valence bands are as high at the zone-boundary point k = (0, 1, 0), to within 0.01 eV.", "The gap with spin–orbit coupling is HSE06's, less the 0.04 eV that the coupling takes from the gap in r²SCAN on this structure."]}, "run_times": {"this_property": ["HSE06 single point with band energies (20 atoms, 24 k-points, bands at 4 k-points): 19 s on 16 vCPUs (Intel Xeon).", "r²SCAN+SOC single point with band energies (20 atoms, 36 k-points, with a search for the band edges over many further k-points): 23 s on 16 vCPUs (Intel Xeon).", "Together these used 11 vCPU-minutes.", "Of these, the runs added for a study of the band edges with spin–orbit coupling (methods run: r²SCAN+SOC) used 6.1 vCPU-minutes.", "A calculation may also rest on runs that weren't added for it."]}}